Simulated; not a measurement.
{"formula": "Mg3Sn(CO3)4", "space_group": "R32", "property": "dielectric response", "method": {"name": "r²SCAN perturbation theory, at 0 K", "program": "dft", "known_error": "In our tests against measurements, in r²SCAN, electronic permittivities of main-group and closed-shell compounds were typically 4% too high (65 crystals)."}, "notes": ["The indices and the reflectance, at normal incidence, hold well below the gap and above the vibrations, and the polarisability is by Clausius and Mossotti's relation. A single permittivity is a mean over directions, and the single index and the reflectance follow from the mean electronic permittivity. The principal indices are listed lowest first, and the birefringence is their spread.", "Tensors have x along a and y in the plane of a and b, and a Born tensor is that of the atom at its site's listed position, with a row for each direction of the field. An element's sites are numbered in the structure's order.", "The listed frequencies are harmonic, at Γ and transverse, with each degenerate set given once, and a negative one is imaginary. Stability away from Γ wasn't calculated.", "The values leave out spin–orbit coupling.", "The remaining notes are on the crystal's structure and ground state.", "The gap in r²SCAN is typically 20 to 30% too narrow, by our tests.", "With spin–orbit coupling a gap in r²SCAN is usually too narrow, so it needn't be nearer the real one than the gap without."], "caution": "Some of these results are doubtful; see the notes after them.", "structure": {"cell": {"a": 9.58, "c": 7.885}, "sites": [["Mg", "9d", 0.5465, 0, 0], ["Sn", "3a", 0, 0, 0], ["C", "3b", 0, 0, 0.5], ["C", "9e", 0.4536, 0, 0.5], ["O", "9e", 0.5884, 0, 0.5], ["O", "9e", 0.8655, 0, 0.5], ["O", "18f", 0.0113, 0.2122, 0.1902]], "relaxed_in": "r²SCAN", "starting_structure": "a calculated one from the Alexandria database"}, "values": {"static_permittivity": null, "electronic_permittivity": 3.09, "ionic_permittivity": null, "refractive_index": 1.76, "principal_refractive_indices": [1.619, 1.824, 1.824], "birefringence": 0.205, "reflectance_below_the_gap": 0.076, "electronic_polarisability_Å3_per_formula_unit": 20.5, "static_permittivity_tensor": null, "electronic_permittivity_tensor": [[3.33, 0, 0], [0, 3.33, 0], [0, 0, 2.62]], "born_charges_e": [{"site": "Mg", "mean": 2.34, "tensor": [[2.37, 0, 0], [0, 2.46, 0.1], [0, 0.11, 2.18]]}, {"site": "Sn", "mean": 3.53, "tensor": [[3.49, 0, 0], [0, 3.49, 0], [0, 0, 3.61]]}, {"site": "C1", "mean": 2.22, "tensor": [[3.07, 0, 0], [0, 3.07, 0], [0, 0, 0.52]]}, {"site": "C2", "mean": 2.2, "tensor": [[2.47, 0, 0], [0, 3.87, 0.83], [0, -0.29, 0.27]]}, {"site": "O1", "mean": -1.5, "tensor": [[-2.22, 0, 0], [0, -1.39, -0.02], [0, 0.02, -0.87]]}, {"site": "O2", "mean": -1.52, "tensor": [[-2.54, 0, 0], [0, -1.11, -0.17], [0, -0.09, -0.9]]}, {"site": "O3", "mean": -1.72, "tensor": [[-2.76, 0.34, -0.09], [0.56, -1.38, -0.46], [0.34, -0.51, -1.03]]}], "infrared_active_frequencies_cm-1": [-63, 58, 89, 138, 168, 169, 177, 189, 208, 227, 252, 258, 273, 292, 325, 340, 372, 373, 391, 687, 711, 723, 735, 841, 854, 878, 1118, 1433, 1450, 1462, 1484], "permittivity_that_each_adds": null, "other_optical_frequencies_cm-1": [161, 296, 411, 700, 1102, 1126, 1472], "highest_polar_longitudinal_frequency_cm-1": 1604}, "ground_state": {"method": "r²SCAN", "program": "dft", "energy_above_hull_meV_per_atom": 59, "magnetic_order": "none"}, "notes_on_the_results": {"notes": ["The static permittivity is too unsure to count as a result. A vibration at Γ is imaginary, at 63i cm⁻¹, so in r²SCAN the crystal would distort, unless zero-point motion or heat holds it. The ions' response holds only at a minimum. Moving the atoms along the vibration at 63i cm⁻¹ would lower the space group to R3. From the electrons and the real vibrations alone, the static permittivity would be 11.3 in the plane of a and b and 10.7 along c, with a mean of 11.1. That leaves out a polar vibration that came out imaginary or at zero, so a real crystal's value may be far higher for a field along that vibration's dipole.", "The lowest optical vibration's kinetic energy is 81% O and 11% Sn, and the highest one's 73% C and 27% O.", "By site, the lowest vibration's kinetic energy is 78% O3 and 11% Sn."]}, "run_times": {"this_property": ["r²SCAN DFPT Γ-point phonons, permittivity and Born charges with their ground state (20 atoms, 54 k-points, further k-points of its own for the field's response): 23 s on 16 vCPUs (AMD EPYC)."]}}